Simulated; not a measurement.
{"formula": "Mg3MnN3", "space_group": "Cmcm", "property": "phonon spectrum", "method": {"name": "harmonic phonons by finite displacements in r²SCAN", "program": "Our DFT code for the forces and phonopy 4.13 for the interpolation, with our own scripts for the force constants and sums", "known_error": "In our tests of r²SCAN, 11 of 136 crystals with a measured structure had an imaginary mode, and in 7 crystals whose lowest mode was at 20i to 73i cm⁻¹, VASP's lay within 9 cm⁻¹ of it."}, "notes": ["The force constants are from frozen waves at 6 distinct wavevectors, on a superlattice that is at least 8 Å across.", "The LO–TO splitting is from Born charges and ε∞ found by perturbation theory in our DFT code with PBEsol+U, on the crystal as relaxed in PBEsol+U, with a U of 3.9 eV on Mn, so the longitudinal modes and the highest frequency are less sure than the rest.", "The optical frequencies at Γ are without the shift of the longitudinal modes.", "The zone's boundary is listed only where a wave doubles the cell.", "The dispersion's lines are in the reciprocal axes of the conventional cell, and run from Γ up to the wave that doubles the primitive cell. A point with * is interpolated, which is least sure for the lowest branches, and can make a real mode imaginary. At ζ = 0 the longitudinal modes have their shift for that direction. On a superlattice under 10 Å across, a low mode with * can be off by half or more, as one was in our test of HfVGe.", "A negative frequency is an imaginary one.", "Wavevectors q are in the reciprocal axes of the conventional cell. After ≡ comes the shortest equivalent one.", "The remaining notes are on the crystal's structure and ground state.", "r²SCAN can choose the wrong magnetic order, or give one to a crystal that really has none."], "caution": "Some of these results are doubtful; see the notes after them.", "values": {"has_imaginary_modes": true, "most_imaginary_frequency_cm-1": -46, "most_imaginary_at": "Γ", "highest_frequency_cm-1": 880, "optical_frequencies_at_gamma_cm-1": [-46, 171, 189, 196, 216, 219, 221, 230, 239, 253, 254, 256, 263, 263, 265, 291, 295, 337, 346, 349, 362, 363, 374, 375, 433, 461, 469, 477, 482, 490, 516, 520, 529, 721, 752, 752, 807, 808, 828], "highest_longitudinal_frequency_at_gamma_cm-1": 868, "frequencies_at_zone_boundary_cm-1": {"q = (1/2, 1/2, 0)": [80, 90, 113, 134, 171, 175, 200, 208, 215, 216, 221, 239, 252, 258, 262, 270, 278, 281, 302, 330, 332, 338, 347, 362, 362, 368, 404, 429, 457, 469, 478, 485, 499, 512, 531, 545, 728, 748, 778, 798, 819, 878], "q = (1, 0, 0) ≡ (0, 1, 0)": [114, 134, 144, 145, 158, 179, 183, 197, 219, 224, 233, 251, 251, 258, 258, 260, 275, 287, 307, 317, 318, 321, 323, 330, 358, 398, 446, 457, 463, 473, 483, 495, 495, 504, 507, 514, 735, 741, 788, 798, 814, 871], "q = (0, 0, 1/2)": [142, 142, 165, 165, 169, 169, 206, 206, 230, 230, 249, 249, 268, 268, 297, 297, 302, 302, 328, 328, 344, 344, 371, 371, 374, 374, 379, 379, 424, 424, 447, 447, 513, 513, 546, 546, 744, 744, 780, 780, 798, 798], "q = (1/2, 1/2, 1/2)": [164, 164, 170, 170, 183, 183, 224, 224, 231, 231, 249, 249, 264, 264, 284, 284, 289, 289, 325, 325, 352, 352, 367, 367, 381, 381, 410, 410, 441, 441, 455, 455, 462, 462, 540, 540, 739, 739, 791, 791, 806, 806], "q = (1, 0, 1/2)": [167, 167, 186, 186, 220, 220, 228, 228, 237, 237, 244, 244, 267, 267, 275, 275, 285, 285, 334, 334, 351, 351, 353, 353, 381, 381, 403, 403, 438, 438, 442, 442, 483, 483, 514, 514, 764, 764, 774, 774, 813, 813]}, "dispersion_cm-1": {"(ζ, 0, 0)": {"ζ = 0": [-46, 0, 0, 0, 171, 196, 200, 216, 219, 221, 230, 239, 253, 254, 263, 263, 265, 291, 295, 331, 337, 349, 355, 362, 363, 375, 381, 433, 461, 469, 477, 482, 490, 516, 520, 585, 721, 752, 752, 807, 828, 868], "ζ = 1/2*": [72, 94, 111, 157, 160, 166, 181, 200, 216, 224, 227, 243, 251, 255, 259, 277, 278, 293, 299, 315, 329, 331, 342, 355, 362, 387, 410, 440, 457, 469, 478, 488, 496, 512, 528, 550, 718, 756, 771, 802, 813, 880], "ζ = 1": [114, 134, 144, 145, 158, 179, 183, 197, 219, 224, 233, 251, 251, 258, 258, 260, 275, 287, 307, 317, 318, 321, 323, 330, 358, 398, 446, 457, 463, 473, 483, 495, 495, 504, 507, 514, 735, 741, 788, 798, 814, 871]}, "(0, ζ, 0)": {"ζ = 0": [-46, 0, 0, 0, 171, 189, 196, 216, 219, 221, 230, 252, 253, 254, 256, 263, 265, 291, 295, 309, 338, 346, 362, 363, 374, 375, 408, 433, 461, 469, 477, 482, 490, 516, 520, 529, 752, 752, 794, 808, 828, 831], "ζ = 1/2*": [82, 82, 105, 110, 163, 185, 201, 201, 207, 225, 232, 236, 242, 250, 271, 274, 278, 291, 298, 301, 330, 336, 346, 355, 360, 391, 420, 457, 459, 466, 481, 487, 493, 506, 515, 524, 745, 746, 791, 805, 811, 859], "ζ = 1": [114, 134, 144, 145, 158, 179, 183, 197, 219, 224, 233, 251, 251, 258, 258, 260, 275, 287, 307, 317, 318, 321, 323, 330, 358, 398, 446, 457, 463, 473, 483, 495, 495, 504, 507, 514, 735, 741, 788, 798, 814, 871]}, "(0, 0, ζ)": {"ζ = 0": [-46, 0, 0, 0, 171, 189, 216, 219, 221, 230, 233, 239, 253, 254, 256, 263, 263, 265, 291, 295, 337, 346, 349, 362, 363, 374, 375, 433, 469, 477, 482, 490, 516, 520, 522, 529, 721, 752, 752, 807, 808, 828], "ζ = 1/4*": [64, 90, 92, 161, 181, 200, 205, 205, 219, 229, 246, 249, 261, 268, 270, 270, 272, 289, 309, 319, 323, 335, 350, 352, 367, 374, 409, 414, 447, 458, 465, 469, 501, 525, 536, 538, 729, 750, 760, 800, 800, 816], "ζ = 1/2": [142, 142, 165, 165, 169, 169, 206, 206, 230, 230, 249, 249, 268, 268, 297, 297, 302, 302, 328, 328, 344, 344, 371, 371, 374, 374, 379, 379, 424, 424, 447, 447, 513, 513, 546, 546, 744, 744, 780, 780, 798, 798]}}, "density_of_states": {"bin_width_cm-1": 50, "percent_of_modes": [0, 2, 4, 8, 15, 14, 11, 9, 6, 11, 6, 0, 0, 0, 3, 6, 4, 1], "percent_imaginary": "<0.1"}, "mean_frequency_cm-1": null, "zero_point_energy_meV_per_atom": null, "vibrational_entropy_J_per_K_mol_atoms": null, "isochoric_heat_capacity_J_per_K_mol_atoms": null}, "structure": {"cell": {"a": 7.752, "b": 9.628, "c": 4.32}, "sites": [["Mg", "4c", 0, 0.1055, 0.25], ["Mg", "8g", 0.2221, 0.3899, 0.25], ["Mn", "4c", 0, 0.6962, 0.25], ["N", "4c", 0, 0.8815, 0.25], ["N", "8g", 0.204, 0.617, 0.25]], "relaxed_in": "r²SCAN", "starting_structure": "a guess, made by putting other elements into another crystal's structure, and relaxing or resizing it with learned potentials"}, "ground_state": {"method": "r²SCAN", "program": "our DFT code", "energy_above_hull_meV_per_atom": 83, "magnetic_order": "antiferromagnetic"}, "notes_on_the_results": {"notes": ["There are imaginary modes at 1 of the 6 wavevectors that were calculated. The lowest calculated mode is 46i cm⁻¹ at Γ. It has 69% of its kinetic energy on Mg and 28% on N. Mg moves furthest. So the crystal would distort at 0 K, unless zero-point motion prevents it. Heat can make such a structure stable, which harmonic phonons can't show.", "The sums over the modes don't count as values, since they need every mode to be real. With every imaginary mode taken as a real one of the same size, the sums over the zone give a mean frequency of 383 cm⁻¹, a zero-point energy of 71.2 meV per atom, and at 298 K an entropy of 16.7 and a heat capacity of 18.6 J/(K·mol of atoms). The lowest gap in the spectrum runs from 585 to 718 cm⁻¹.", "The forces are those of its calculated antiferromagnetic order at 0 K.", "The remaining notes are on the crystal's structure and ground state.", "Learned potentials relaxed some other structures of this formula and put them higher, and DFT didn't calculate them, so one may still be lower.", "Without a U, the gap in r²SCAN of a compound with moments on an open d shell can be several times too narrow."]}, "run_times": {"this_property": ["Our DFT code, r²SCAN single point (14 atoms, 128 k-points, spin-polarised): 24 s on 4 vCPUs (AMD EPYC).", "Our DFT code, r²SCAN single point, 58 runs (spin-polarised): from 14 s (14 atoms, 128 k-points) to 38 s (28 atoms, 64 k-points) on 16 vCPUs (AMD EPYC), summing to 27 min.", "Our DFT code, PBEsol+U single point, 2 runs (14 atoms, spin-polarised): 13 s (54 k-points) and 32 s (240 k-points) on 4 vCPUs (AMD EPYC).", "Our DFT code, PBEsol+U relaxation (14 atoms, 54 k-points, spin-polarised, 5 steps): 23 s on 4 vCPUs (AMD EPYC).", "Our DFT code, PBEsol+U single point with band energies (14 atoms, 240 k-points, bands at 152 k-points, spin-polarised): 20 s on 16 vCPUs (AMD EPYC).", "Our DFT code, PBEsol+U single point with band energies (14 atoms, 240 k-points, bands at 27 k-points, spin-polarised): 36 s on 4 vCPUs (AMD EPYC).", "Our DFT code, PBEsol+U DFPT permittivity and Born charges with their ground state (14 atoms, 128 k-points, 432-point k-mesh for the density and further k-points of its own for the field's response, spin-polarised): 3.5 min on 16 vCPUs (AMD EPYC).", "phonopy, phonon spectrum and thermal properties from given force constants (14 atoms): 8 s on 4 vCPUs (Intel Xeon).", "phonopy, phonon density of states from given force constants (14 atoms): 3 s on 4 vCPUs (Intel Xeon).", "phonopy, phonon dispersion from given force constants (14 atoms): 2 s on 4 vCPUs (Intel Xeon).", "Together these used 8.4 vCPU-hours."]}}